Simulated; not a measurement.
{"formula": "ZrNbC2", "space_group": "R-3m", "property": "Bader charges", "method": {"name": "r²SCAN, with Bader's analysis of the density", "program": "our DFT code", "known_error": "In our tests on over 100 crystals, our DFT code's and VASP's mean charges of an element differed by 0.01 e in the median, and by about 0.3 e at most, in perchlorates, where our DFT code's match a calculation with all the electrons."}, "notes": ["A Bader charge is not an oxidation state: in a salt it's usually smaller, and in an alloy it also counts how the atoms share the space.", "Our own script averages the atoms' charges, and gives any maximum of the density on a bond between two like atoms of a non-metal or metalloid to those atoms.", "Electrons between the atoms, as in an electride, count as an atom's unless the density has a maximum there."], "structure": {"cell": {"a": 3.24, "c": 15.938}, "sites": [["Zr", "3a", 0, 0, 0], ["Nb", "3b", 0, 0, 0.5], ["C", "6c", 0, 0, 0.2461]], "relaxed_in": "r²SCAN", "starting_structure": "a calculated one from the Materials Project"}, "values": {"mean_charges_e": {"Zr": 1.96, "Nb": 1.88, "C": -1.92}, "mean_basin_volumes_Å3": {"Zr": 11.2, "Nb": 11.2, "C": 13.0}}, "ground_state": {"method": "r²SCAN", "program": "our DFT code", "energy_above_hull_meV_per_atom": 0, "magnetic_order": "none"}, "run_times": {"this_property": ["Our DFT code, r²SCAN single point with Bader charges (4 atoms, 4,000 k-points): 10 s on 4 vCPUs (AMD EPYC)."]}}